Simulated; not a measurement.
{"formula": "Pd5S2", "space_group": "C2/c", "property": "surface energy and work function", "of": {"face": "(1 0 0)", "termination": "half a plane of Pd, with Pd at 1.33 Å and S at 1.58 Å beneath it as cut"}, "method": {"name": "r²SCAN on a slab", "program": "dft", "known_error": "In our r²SCAN tests, work functions were 0.2 eV too low on average and up to 0.7 (37 faces of 16 crystals), and five elements' mean surface energies within 21% of measurement; compounds' are untested."}, "notes": ["The surface stress is rough: in our test on one face of a metal, it went from 0.8 to 1.9 N/m with the mesh and the thickness.", "The cut leaves half of one plane on each side, and a face that ends in a whole plane can have very different values.", "The cut breaks 25.0 Pd–Pd (2.90 to 2.98 Å) and 12.5 Pd–S (2.39 to 2.63 Å) bonds per nm², for the two new faces together.", "The slab is bare and stoichiometric. A learned potential (PET-OMat) chose its cut and starting positions, from which r²SCAN relaxed it, with its middle held. A reconstruction may have been missed, and no other thickness was tried."], "caution": "Some of these results are doubtful; see the notes after them.", "structure": {"cell": {"a": 13.492, "b": 5.828, "c": 5.487, "beta": 98.43}, "sites": [["Pd", "4e", 0, 0.137, 0.25], ["Pd", "8f", 0.0995, 0.4424, 0.9295], ["Pd", "8f", 0.2196, 0.1331, 0.2648], ["S", "8f", 0.1183, 0.1838, 0.6163]], "relaxed_in": "r²SCAN", "starting_structure": "a calculated one from the Alexandria database", "slab": {"atoms": 56, "thickness_A": 13.3, "surface_cell": {"a": 8.0, "b": 8.0, "gamma": 86.5}}}, "values": {"surface_energy_J_per_m2": 0.7, "work_function_eV": 5.24, "tensile_surface_stress_averaged_over_directions_N_per_m": 0.1, "outer_atoms_move_out_from_slab_middle_A": {"Pd": -0.75}}, "ground_state": {"method": "r²SCAN", "program": "dft", "energy_above_hull_meV_per_atom": 59, "magnetic_order": "none"}, "notes_on_the_results": {"notes": ["Relaxing moves S atoms by up to 1.9 Å, so the values are of a face that has rearranged, and may no longer end as it was cut."]}, "run_times": {"this_property": ["The learned potential PET-OMat, first guess at the structure, which DFT may not use (14 atoms): 10 s on 4 vCPUs (AMD EPYC).", "The learned potential PET-OMat, screening and relaxations of candidate slabs, 4 runs (at most 112 atoms): from 48 s (1 face) to 5.5 min (14 faces) on 16 vCPUs, summing to 9.8 min.", "r²SCAN relaxation in a fixed cell, 2 runs (35 k-points, cell with vacuum): 58 s (28 atoms, 5 steps) and 2.7 min (42 atoms, 9 steps) on 16 vCPUs (Intel Xeon).", "r²SCAN single point, 3 runs: from 39 s (28 atoms, 80 k-points, cell with vacuum) to 1.9 min (42 atoms, 70 k-points, cell with vacuum) on 16 vCPUs, summing to 4.5 min.", "r²SCAN single point (14 atoms, 1,050 k-points): 5 s on one H100 GPU.", "r²SCAN single point, 2 runs: 91 s (56 atoms, 49 k-points, cell with vacuum) and 1.7 min (28 atoms, 490 k-points) on 16 vCPUs (AMD EPYC).", "r²SCAN relaxation in a fixed cell (56 atoms, 25 k-points, cell with vacuum, 7 steps): 2.5 min on 16 vCPUs (Intel Xeon).", "Together these used 6.3 vCPU-hours and 5 s of an H100.", "These runs were for 3 cuts of its faces together."]}}